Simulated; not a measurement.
{"formula": "RbGe3TaO9", "space_group": "P-6c2", "property": "refractive index and optical absorption", "method": {"name": "r²SCAN by independent particles, moved to HSE06's gap, without excitons, local fields, phonons or spin–orbit coupling", "program": "dft", "known_error": "In our tests on 54 crystals with direct gaps over 1.2 eV, it missed the refractive index measured below the gap by 3% on average, while Abbe numbers were about a quarter too high, and absorption near the edge was often only half the measured."}, "notes": ["The onsets share the error of HSE06's gap. In our tests on 35 oxides of early transition metals to which it gave over 4 eV, HSE06's gap was always wider than the measured one, mostly an edge of absorption, by 1.0 eV on average.", "The remaining notes are on the crystal's structure and ground state.", "In a wide-gap oxide of Ti, V, Nb, Ta, Mo or W, the gap in r²SCAN is typically 0 to 15% below the measured edge of absorption, by our tests."], "structure": {"cell": {"a": 7.071, "c": 10.194}, "sites": [["Rb", "2a", 0, 0, 0], ["Ge", "6k", 0.4539, 0.0441, 0.25], ["Ta", "2c", "1/3", "2/3", 0], ["O", "6k", 0.4031, 0.2641, 0.25], ["O", "12l", 0.1059, 0.4355, 0.1104]], "relaxed_in": "r²SCAN", "starting_structure": "a measured one from the Crystallography Open Database"}, "values": {"refractive_index_at_long_wavelengths": 1.71, "electronic_permittivity": 2.92, "refractive_index_at_589_nm": 1.73, "refractive_index_at_589_nm_by_polarisation": {"across c": 1.72, "along c": 1.75}, "birefringence_at_long_wavelengths": 0.026, "birefringence_at_589_nm": 0.03, "abbe_number": 43, "onset_of_direct_absorption_at_1_per_μm_eV": 5.84, "onset_above_band_gap_eV": 0.32, "onset_of_direct_absorption_at_10_per_μm_eV": 6.39, "direct_absorption_at_589_nm_per_μm": 0, "efficiency_of_an_ideal_solar_cell_0.5_μm_thick_by_direct_absorption_percent": 0.0}, "ground_state": {"method": "r²SCAN", "program": "dft", "energy_above_hull_meV_per_atom": 7, "magnetic_order": "none"}, "notes_on_the_results": {"notes": ["Every transition is moved up by 1.17 eV, which makes the least direct gap 5.65 eV, as in HSE06. The band gap in HSE06 is 5.53 eV, and without phonons nothing is absorbed between the two.", "The transition across r²SCAN's least direct gap, at Γ, is forbidden or nearly so: its Kane energy 2|p|²/m is under 0.01 eV. The first transition at that point whose mean Kane energy is 1 eV or more lies 0.64 eV higher.", "Some polarisation reaches 1 per μm at 5.73 eV, and at 6.12 eV all of them do, a spread of 0.39 eV. By axis, it is first reached at 6.12 eV across c and 5.73 eV along c.", "Up to 13 eV, the mean ε₂, smoothed, has a peak of 4.3 at 7.5 eV."]}, "run_times": {"this_property": ["HSE06 single point with band energies (28 atoms, 18 k-points, bands at 2 k-points): 50 s on 16 vCPUs (AMD EPYC).", "r²SCAN single point with independent-particle optics, 2 runs (28 atoms, 48 k-points): 37 s (1 k-point for the optics, 61 empty bands) and 16 min (101 empty bands) on 4 vCPUs (AMD EPYC).", "Together these used 80 vCPU-minutes."]}}